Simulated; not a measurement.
{"formula": "Ba2Au4GeSi3", "space_group": "P-4m2", "property": "relaxed structure and formation energy", "method": {"name": "r²SCAN", "program": "our DFT code", "known_error": "On alloys and other crystals with few anions or none in our tests, it missed measured formation enthalpies by 0.05 eV per atom and volumes by 1.5% on average. Its competing phases and elements may have used any of our builds. Put on one zero, their energies agreed within 0.13 meV per atom in nine of ten, but about one magnetic run in fifty ended in another state."}, "notes": ["A learned potential took the relaxation's first steps, and DFT finished it. No distortion of lower symmetry was looked for, except any that an order of spins or orbitals brings, so the crystal may be unstable against one.", "The values with spin–orbit coupling rest on a further run, with no atom moved. All the others leave it out. In our tests on six compounds, our DFT code and VASP differed by 0.01 eV per atom on average in the coupling's effect on the formation energy.", "The hull is built from a list of measured and predicted phases of these elements, in the same method. Most of those were relaxed by a learned potential and then loosely by DFT, which in a few left the potential's cell as it was.", "In our tests the cohesive energies of 22 transition metals missed by 0.4 eV per atom on average, and a compound carries its elements' errors in proportion.", "The states at the Fermi level are averaged over about 0.1 eV.", "A label such as Au1 counts that element's sites, in the structure's order.", "The formation energy is relative to bcc Ba, fcc Au, diamond Ge and diamond Si.", "Our list of phases has no other structure of this formula, so none was compared."], "values": {"formation_energy_eV_per_atom": -0.482, "energy_above_hull_meV_per_atom": 60, "cohesive_energy_eV_per_atom": 4.05, "band_gap_eV": 0.0, "states_at_fermi_level_per_eV_per_atom": 0.42, "unenhanced_sommerfeld_coefficient_mJ_per_K2_per_mol_of_atoms": 1.0, "density_g_per_cm3": 9.35, "volume_Å3_per_atom": 21.66, "magnetic_order": "none", "formation_energy_with_spin_orbit_eV_per_atom": -0.506, "band_gap_with_spin_orbit_eV": 0.0, "states_at_fermi_level_with_spin_orbit_per_eV_per_atom": 0.44, "dimensions_of_bonding": 3, "is_polar": false, "nearest_neighbours_Å": {"Au–Si": 2.6, "Au–Ge": 2.64, "Ba–Ge": 3.46}, "neighbours": {"Ba": "2 Ge at 3.46 Å, 6 Si (2 at 3.46 and 4 at 3.48 Å) and 8 Au (4 at 3.46 and 4 at 3.47 Å) [1 more Si at 3.90 Å]", "Au1 and Au2": "4 Si at 2.62 Å, 4 Au at 3.22 Å and 4 Ba at 3.47 Å", "Au3": "3 Si (1 at 2.60 and 2 at 2.64 Å), 2 Ge at 2.64 Å and 4 Ba at 3.46 Å", "Ge": "4 Au at 2.64 Å, 4 Si at 3.22 Å and 4 Ba at 3.46 Å", "Si1": "4 Au at 2.64 Å, 4 Ge at 3.22 Å and 4 Ba at 3.46 Å", "Si2": "5 Au (1 at 2.60 and 4 at 2.62 Å) and 4 Ba at 3.48 Å [1 more Ba at 3.90 Å]"}, "lowest_mixture_of_other_formulas": [{"formula": "BaAu3Si", "space_group": "P4/nmm", "share_of_atoms": 0.593, "formation_energy_eV_per_atom": -0.612, "structure_is_from": "OQMD"}, {"formula": "Ba2AuGe3", "space_group": "Fmmm", "share_of_atoms": 0.2, "formation_energy_eV_per_atom": -0.731, "structure_is_from": "OQMD"}, {"formula": "Si", "share_of_atoms": 0.107}, {"formula": "Ba4Au3Si20", "space_group": "Pm-3n", "share_of_atoms": 0.1, "formation_energy_eV_per_atom": -0.325, "structure_is_from": "the Materials Project"}], "energy_above_that_mixture_meV_per_atom": 60}, "structure": {"cell": {"a": 4.555, "c": 10.436}, "sites": [["Ba", "2g", 0, 0.5, 0.2504], ["Au", "1a", 0, 0, 0], ["Au", "1b", 0.5, 0.5, 0], ["Au", "2g", 0, 0.5, 0.6273], ["Ge", "1c", 0.5, 0.5, 0.5], ["Si", "1d", 0, 0, 0.5], ["Si", "2g", 0, 0.5, 0.8765]], "relaxed_in": "r²SCAN", "before_relaxation": {"source": "a calculated one from the Alexandria database", "space_group": "P-4m2", "cell": {"a": 4.619, "c": 10.434}, "sites": [["Ba", "2g", 0, 0.5, 0.2497], ["Au", "1a", 0, 0, 0], ["Au", "1b", 0.5, 0.5, 0], ["Au", "2g", 0, 0.5, 0.6276], ["Ge", "1c", 0.5, 0.5, 0.5], ["Si", "1d", 0, 0, 0.5], ["Si", "2g", 0, 0.5, 0.878]]}}, "notes_on_the_results": {"notes": ["No lower state came from starting with parallel or opposed spins."]}, "run_times": {"relaxation_and_ground_state": ["The learned potential PET-MAD, first guess at the structure, which DFT may not use (10 atoms): 10 s on 4 vCPUs (Intel Xeon).", "Our DFT code, r²SCAN single point, 10 runs: from 10 s (10 atoms, 144 k-points, light settings) to 48 s (20 atoms, 72 k-points, spin-polarised, light settings) on 4 vCPUs (AMD EPYC), summing to 4.1 min.", "Our DFT code, r²SCAN single point (20 atoms, 72 k-points, spin-polarised, light settings): 24 s on 16 vCPUs (AMD EPYC).", "Our DFT code, r²SCAN relaxation (10 atoms, 192 k-points, 5 steps): 10 s on 16 vCPUs (AMD EPYC).", "Our DFT code, r²SCAN single point with band energies (10 atoms, 196 k-points, bands at 121 k-points): 15 s on 16 vCPUs (AMD EPYC).", "Our DFT code, r²SCAN single point with density of states (10 atoms, 147 k-points, 1,176-point k-mesh for the density of states): 22 s on 16 vCPUs (AMD EPYC).", "Our DFT code, r²SCAN+SOC single point with density of states (10 atoms, 147 k-points, 1,176-point k-mesh for the density of states): 39 s on 16 vCPUs (AMD EPYC).", "Together these used 46 vCPU-minutes."]}}